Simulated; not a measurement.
{"formula": "RbInS2", "space_group": "C2/c", "property": "the gap, split-off energies, and Rashba and valley splittings of an insulator", "method": {"name": "a study of the band edges with spin–orbit coupling, starting from the crystal as relaxed in r²SCAN+rVV10", "program": "dft", "settings": {"functional": "r2SCAN"}, "run_in": "r²SCAN with spin–orbit coupling", "as_run": ["The DFT code calculated the crystal again in r²SCAN with spin–orbit coupling, self-consistently and with no atom moved."], "in_general": "The DFT code finds the band edges self-consistently with spin–orbit coupling, on the ground state's structure. A Rashba or other linear coefficient is half the slope at which the spins' branches part, from where time reversal joins them. In r²SCAN, split-off energies lie typically 5% under the measurements in Carrier and Wei (arXiv:cond-mat/0403409). One giant Rashba splitting matches Sakano's photoemission (arXiv:1205.3005). The gaps are too narrow. The DFT code gives the levels and spins. Our own scripts take their differences and slopes, and take the crystal field out of a split-off energy by Hopfield's model."}, "notes": ["The DFT code calculated the crystal again in r²SCAN with spin–orbit coupling, self-consistently and with no atom moved.", "The crystal has an inversion, which with time reversal keeps every level twofold, so no band's spins are split."], "structure": {"cell": {"a": 11.079, "b": 11.079, "c": 15.595, "beta": 100.26}, "sites": [["Rb", "8f", 0.035, 0.1876, 0.3874], ["Rb", "8f", 0.2156, 0.4384, 0.1133], ["In", "8f", 0.1017, 0.1882, 0.6594], ["In", "8f", 0.1469, 0.4367, 0.8408], ["S", "4e", 0, 0.428, 0.25], ["S", "4e", 0, 0.9471, 0.25], ["S", "8f", 0.0467, 0.3129, 0.9391], ["S", "8f", 0.2031, 0.0627, 0.5623], ["S", "8f", 0.2404, 0.1878, 0.2495]], "relaxed_in": "r²SCAN+rVV10", "starting_structure": "a measured one from the Crystallography Open Database"}, "values": {"band_gap_with_spin–orbit_coupling_in_r²SCAN_in_eV": 2.72, "split-off_energy_of_the_valence_edge_in_r²SCAN_in_eV": null, "spin_splitting_at_the_valence_edge_in_r²SCAN_in_meV": 0, "linear_coefficient_of_the_valence_edge's_spin_splitting_in_r²SCAN_in_eV_Å": 0, "share_of_Rashba's_pattern_in_the_valence_edge's_spins_in_r²SCAN_in_%": 0, "share_of_the_valence_edge's_spins_on_one_axis_in_r²SCAN_in_%": null, "overall_share_of_the_valence_edge's_spins_on_one_axis_in_r²SCAN_in_%": null, "split-off_energy_of_the_conduction_edge_in_r²SCAN_in_eV": null, "spin_splitting_at_the_conduction_edge_in_r²SCAN_in_meV": 0, "linear_coefficient_of_the_conduction_edge's_spin_splitting_in_r²SCAN_in_eV_Å": 0, "share_of_Rashba's_pattern_in_the_conduction_edge's_spins_in_r²SCAN_in_%": 0, "share_of_the_conduction_edge's_spins_on_one_axis_in_r²SCAN_in_%": null, "overall_share_of_the_conduction_edge's_spins_on_one_axis_in_r²SCAN_in_%": null, "valley_splitting_of_the_valence_edge_in_r²SCAN_in_meV": 0}, "notes_on_the_results": {"notes": ["Band gap with the coupling: 2.72 eV, direct, at Γ, against 2.74 eV without it.", "Without the coupling, neither edge is a threefold level that lies clear of the other bands, so no split-off energy is given."]}, "run_times": {"this_calculation": ["r²SCAN single point (32 atoms, 12 k-points): 11 s on 4 vCPUs (AMD EPYC).", "r²SCAN single point (32 atoms, 48 k-points): 54 s on 16 vCPUs (Intel Xeon).", "r²SCAN single point with band energies, 5 runs (32 atoms, 12 k-points): from 7 s (bands at 6 k-points) to 14 s (bands at 8 k-points) on 16 vCPUs, summing to 54 s.", "r²SCAN+SOC single point with band energies (32 atoms, 12 k-points, with a search for the band edges over many further k-points): 50 s on 16 vCPUs (Intel Xeon).", "Together these used 43 vCPU-minutes."]}}